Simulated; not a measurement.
{"material": "amorphous Sm₀.₉Al₀.₁O₁.₅ on GaN", "family": "amorphous insulators on GaN and silicon carbide", "design": {"channel": "GaN", "host": "Sm", "guest": "Al", "share": 0.1, "nitrogen": 0}, "what": "one periodic stack of amorphous Sm₀.₉Al₀.₁O₁.₅ and GaN(0001), with two interfaces", "formula": "Al4Ga120Sm36H18N120O69", "method": "Quenched from the melt with the learned potential PET-MAD, and partly relaxed in r²SCAN (our DFT code) with the channel's inner planes held. The barriers use this stack's line-up, HSE06 edges for the channel, and dielectric-dependent PBE0 edges for the vibrating glass. The channel is two mirrored halves, whose backs are capped with hydrogen and face each other across a gap.", "check_against_measurements": {"summary": "Barriers for holes were compared with 18 photoemission values from three groups, mostly of simple oxides on GaN. A change of insulator within one group's values was 0.63 eV off, against 1.03 eV for predicting no change, but among the metal oxides alone it was hardly better than predicting no change. Barriers for electrons failed the same check (1.6 eV off, no better than no change), and oxynitrides, the interface's own dipole and the other properties are unchecked.", "properties": {"barrier for holes": {"bar": "missed, with an error in a change of 0.63 eV, where 0.5 was allowed and predicting no change gives 1.03", "least_change_taken_as_resolved": "0.65 eV"}}, "failed": {"barrier for electrons": "an error in a change of 1.63 eV, against a bar of 0.50 and 1.60 for predicting no change"}}, "known_limit": "Against 12 measured cases on GaN and SiC, ten of this method's conduction edges were within about 0.8 eV, as often high as low. MgO's was about 3 eV too low, and that of an oxide of Al and Ti 1.5 eV too high. So a change in the barrier for electrons between insulators was no better than predicting none. Where our DFT code holds a lanthanide's 4f shell in the core, it uses pslibrary's PAW files with an added f projector. That projector was set by agreement with VASP, so a repeat in VASP isn't wholly independent.", "caveats": ["The learned potential treated Sm as Y. DFT has Sm with its 4f shell in the core, so the edges leave out any 4f levels.", "By our own rule, a cell is partly crystallised if its cations' strongest Bragg peak is over half a perfect crystal's. Glassy ones have 0.15 to 0.4 of it, and some lie between.", "The hybrid's gaps of these glasses can miss those of real films by about 2 eV either way. Silica's is 9.9 eV against a measured 8.9 (Afanas'ev and Stesmans, 2000), and MgO's barriers on GaN are 2.3 eV for holes and 0.1 for electrons, against a measured 1.2 and 2.8 (Supardan and colleagues, 2019)."], "quench_ps": 13.8, "partly_crystallised": false, "strongest_bragg_peak_of_the_cations": 0.333, "barriers_ev": {"electrons": 0.925, "holes": 1.256}, "r2scan_gap_at_one_k_point_ev": 2.416, "largest_force_left_ev_angstrom": 0.375, "structure_from_learned_potential": {"lattice_angstrom": [[9.567, 5.524, 0.0], [-9.567, 5.524, 0.0], [0.0, 0.0, 45.472]], "sites_fractional": [["Ga", 0.9997, 0.5033, 0.6181], ["Ga", 0.1667, 0.8395, 0.616], ["Ga", 0.0031, 0.007, 0.6161], ["Ga", 0.1659, 0.3373, 0.6165], ["Ga", 0.3343, 0.6724, 0.6153], ["Ga", 0.3377, 0.1771, 0.6138], ["Ga", 0.5016, 0.5042, 0.6154], ["Ga", 0.665, 0.8343, 0.6197], ["Ga", 0.4987, 0.9989, 0.6195], ["Ga", 0.666, 0.3394, 0.6176], ["Ga", 0.8349, 0.6739, 0.6162], ["Ga", 0.8308, 0.1669, 0.6177], ["N", 0.1664, 0.6709, 0.6032], ["N", 0.3363, 0.005, 0.6032], ["N", 0.167, 0.1731, 0.6018], ["N", 0.3326, 0.504, 0.6024], ["N", 0.5021, 0.8365, 0.6032], ["N", 0.5052, 0.3413, 0.6012], ["N", 0.6669, 0.6718, 0.6028], ["N", 0.8314, 0.0003, 0.6037], ["N", 0.6638, 0.1693, 0.6044], ["N", 0.8341, 0.5041, 0.6034], ["N", 0.0021, 0.8397, 0.6021], ["N", 0.9977, 0.3357, 0.6035], ["Ga", 0.1662, 0.6668, 0.5599], ["Ga", 0.3345, 0.0003, 0.5601], ["Ga", 0.1662, 0.1674, 0.5593], ["Ga", 0.3331, 0.5002, 0.5596], ["Ga", 0.5012, 0.8343, 0.5602], ["Ga", 0.5016, 0.3348, 0.559], ["Ga", 0.6668, 0.668, 0.56], ["Ga", 0.8325, 0.9995, 0.5605], ["Ga", 0.6659, 0.1668, 0.5609], ["Ga", 0.8334, 0.5003, 0.5603], ["Ga", 0.0003, 0.8341, 0.5596], ["Ga", 0.9994, 0.3335, 0.5603], ["N", 0.0, 0.5, 0.5458], ["N", 0.1667, 0.8333, 0.5458], ["N", 0.0, 0.0, 0.5458], ["N", 0.1667, 0.3333, 0.5458], ["N", 0.3333, 0.6667, 0.5458], ["N", 0.3333, 0.1667, 0.5458], ["N", 0.5, 0.5, 0.5458], ["N", 0.6667, 0.8333, 0.5458], ["N", 0.5, 0.0, 0.5458], ["N", 0.6667, 0.3333, 0.5458], ["N", 0.8333, 0.6667, 0.5458], ["N", 0.8333, 0.1667, 0.5458], ["Ga", 0.0, 0.5, 0.5028], ["Ga", 0.1667, 0.8333, 0.5028], ["Ga", 0.0, 0.0, 0.5028], ["Ga", 0.1667, 0.3333, 0.5028], ["Ga", 0.3333, 0.6667, 0.5028], ["Ga", 0.3333, 0.1667, 0.5028], ["Ga", 0.5, 0.5, 0.5028], ["Ga", 0.6667, 0.8333, 0.5028], ["Ga", 0.5, 0.0, 0.5028], ["Ga", 0.6667, 0.3333, 0.5028], ["Ga", 0.8333, 0.6667, 0.5028], ["Ga", 0.8333, 0.1667, 0.5028], ["N", 0.1667, 0.6667, 0.4887], ["N", 0.3333, 1.0, 0.4887], ["N", 0.1667, 0.1667, 0.4887], ["N", 0.3333, 0.5, 0.4887], ["N", 0.5, 0.8333, 0.4887], ["N", 0.5, 0.3333, 0.4887], ["N", 0.6667, 0.6667, 0.4887], ["N", 0.8333, 1.0, 0.4887], ["N", 0.6667, 0.1667, 0.4887], ["N", 0.8333, 0.5, 0.4887], ["N", 0.0, 0.8333, 0.4887], ["N", 1.0, 0.3333, 0.4887], ["Ga", 0.1667, 0.6667, 0.4457], ["Ga", 0.3333, 1.0, 0.4457], ["Ga", 0.1667, 0.1667, 0.4457], ["Ga", 0.3333, 0.5, 0.4457], ["Ga", 0.5, 0.8333, 0.4457], ["Ga", 0.5, 0.3333, 0.4457], ["Ga", 0.6667, 0.6667, 0.4457], ["Ga", 0.8333, 1.0, 0.4457], ["Ga", 0.6667, 0.1667, 0.4457], ["Ga", 0.8333, 0.5, 0.4457], ["Ga", 0.0, 0.8333, 0.4457], ["Ga", 1.0, 0.3333, 0.4457], ["N", 0.0, 0.5, 0.4316], ["N", 0.1667, 0.8333, 0.4316], ["N", 0.0, 0.0, 0.4316], ["N", 0.1667, 0.3333, 0.4316], ["N", 0.3333, 0.6667, 0.4316], ["N", 0.3333, 0.1667, 0.4316], ["N", 0.5, 0.5, 0.4316], ["N", 0.6667, 0.8333, 0.4316], ["N", 0.5, 0.0, 0.4316], ["N", 0.6667, 0.3333, 0.4316], ["N", 0.8333, 0.6667, 0.4316], ["N", 0.8333, 0.1667, 0.4316], ["Ga", 0.0, 0.5, 0.3886], ["Ga", 0.1667, 0.8333, 0.3886], ["Ga", 0.0, 0.0, 0.3886], ["Ga", 0.1667, 0.3333, 0.3886], ["Ga", 0.3333, 0.6667, 0.3886], ["Ga", 0.3333, 0.1667, 0.3886], ["Ga", 0.5, 0.5, 0.3886], ["Ga", 0.6667, 0.8333, 0.3886], ["Ga", 0.5, 0.0, 0.3886], ["Ga", 0.6667, 0.3333, 0.3886], ["Ga", 0.8333, 0.6667, 0.3886], ["Ga", 0.8333, 0.1667, 0.3886], ["N", 0.1667, 0.6667, 0.3745], ["N", 0.3333, 1.0, 0.3745], ["N", 0.1667, 0.1667, 0.3745], ["N", 0.3333, 0.5, 0.3745], ["N", 0.5, 0.8333, 0.3745], ["N", 0.5, 0.3333, 0.3745], ["N", 0.6667, 0.6667, 0.3745], ["N", 0.8333, 1.0, 0.3745], ["N", 0.6667, 0.1667, 0.3745], ["N", 0.8333, 0.5, 0.3745], ["N", 0.0, 0.8333, 0.3745], ["N", 1.0, 0.3333, 0.3745], ["H", 0.3333, 1.0, 0.3521], ["H", 0.1667, 0.1667, 0.3521], ["H", 0.3333, 0.5, 0.3521], ["H", 0.5, 0.8333, 0.3521], ["H", 0.6667, 0.6667, 0.3521], ["H", 0.6667, 0.1667, 0.3521], ["H", 0.8333, 0.5, 0.3521], ["H", 0.0, 0.8333, 0.3521], ["H", 1.0, 0.3333, 0.3521], ["Ga", 0.9946, 0.4948, 1.0], ["Ga", 0.1692, 0.8352, 0.9984], ["Ga", 0.993, 0.9959, 0.0016], ["Ga", 0.1694, 0.3282, 0.0023], ["Ga", 0.32, 0.6568, 0.9986], ["Ga", 0.33, 0.1601, 0.998], ["Ga", 0.4948, 0.4974, 0.9987], ["Ga", 0.6575, 0.8248, 0.0], ["Ga", 0.5137, 0.0053, 0.9992], ["Ga", 0.6612, 0.3354, 0.9997], ["Ga", 0.8331, 0.666, 0.0005], ["Ga", 0.8377, 0.1714, 0.0001], ["N", 0.1596, 0.6653, 0.0134], ["N", 0.339, 0.9986, 0.0125], ["N", 0.1645, 0.158, 0.0148], ["N", 0.333, 0.4997, 0.0147], ["N", 0.4914, 0.8274, 0.013], ["N", 0.4918, 0.3297, 0.0134], ["N", 0.6638, 0.6622, 0.0137], ["N", 0.8247, 0.9971, 0.0139], ["N", 0.6727, 0.1741, 0.0145], ["N", 0.8305, 0.4981, 0.0144], ["N", 0.0015, 0.8323, 0.014], ["N", 0.0035, 0.3339, 0.0147], ["Ga", 0.166, 0.6668, 0.0566], ["Ga", 0.3342, 1.0, 0.0562], ["Ga", 0.1671, 0.1653, 0.0574], ["Ga", 0.3342, 0.5008, 0.0572], ["Ga", 0.4984, 0.8324, 0.0564], ["Ga", 0.4986, 0.3328, 0.0565], ["Ga", 0.6661, 0.6658, 0.0568], ["Ga", 0.8318, 0.9997, 0.057], ["Ga", 0.6676, 0.1679, 0.0571], ["Ga", 0.833, 0.4995, 0.057], ["Ga", 0.0008, 0.833, 0.057], ["Ga", 0.0003, 0.3336, 0.0574], ["N", 0.0, 0.5, 0.0712], ["N", 0.1667, 0.8333, 0.0712], ["N", 0.0, 0.0, 0.0712], ["N", 0.1667, 0.3333, 0.0712], ["N", 0.3333, 0.6667, 0.0712], ["N", 0.3333, 0.1667, 0.0712], ["N", 0.5, 0.5, 0.0712], ["N", 0.6667, 0.8333, 0.0712], ["N", 0.5, 0.0, 0.0712], ["N", 0.6667, 0.3333, 0.0712], ["N", 0.8333, 0.6667, 0.0712], ["N", 0.8333, 0.1667, 0.0712], ["Ga", 0.0, 0.5, 0.1142], ["Ga", 0.1667, 0.8333, 0.1142], ["Ga", 0.0, 0.0, 0.1142], ["Ga", 0.1667, 0.3333, 0.1142], ["Ga", 0.3333, 0.6667, 0.1142], ["Ga", 0.3333, 0.1667, 0.1142], ["Ga", 0.5, 0.5, 0.1142], ["Ga", 0.6667, 0.8333, 0.1142], ["Ga", 0.5, 0.0, 0.1142], ["Ga", 0.6667, 0.3333, 0.1142], ["Ga", 0.8333, 0.6667, 0.1142], ["Ga", 0.8333, 0.1667, 0.1142], ["N", 0.1667, 0.6667, 0.1283], ["N", 0.3333, 1.0, 0.1283], ["N", 0.1667, 0.1667, 0.1283], ["N", 0.3333, 0.5, 0.1283], ["N", 0.5, 0.8333, 0.1283], ["N", 0.5, 0.3333, 0.1283], ["N", 0.6667, 0.6667, 0.1283], ["N", 0.8333, 1.0, 0.1283], ["N", 0.6667, 0.1667, 0.1283], ["N", 0.8333, 0.5, 0.1283], ["N", 0.0, 0.8333, 0.1283], ["N", 1.0, 0.3333, 0.1283], ["Ga", 0.1667, 0.6667, 0.1713], ["Ga", 0.3333, 1.0, 0.1713], ["Ga", 0.1667, 0.1667, 0.1713], ["Ga", 0.3333, 0.5, 0.1713], ["Ga", 0.5, 0.8333, 0.1713], ["Ga", 0.5, 0.3333, 0.1713], ["Ga", 0.6667, 0.6667, 0.1713], ["Ga", 0.8333, 1.0, 0.1713], ["Ga", 0.6667, 0.1667, 0.1713], ["Ga", 0.8333, 0.5, 0.1713], ["Ga", 0.0, 0.8333, 0.1713], ["Ga", 1.0, 0.3333, 0.1713], ["N", 0.0, 0.5, 0.1854], ["N", 0.1667, 0.8333, 0.1854], ["N", 0.0, 0.0, 0.1854], ["N", 0.1667, 0.3333, 0.1854], ["N", 0.3333, 0.6667, 0.1854], ["N", 0.3333, 0.1667, 0.1854], ["N", 0.5, 0.5, 0.1854], ["N", 0.6667, 0.8333, 0.1854], ["N", 0.5, 0.0, 0.1854], ["N", 0.6667, 0.3333, 0.1854], ["N", 0.8333, 0.6667, 0.1854], ["N", 0.8333, 0.1667, 0.1854], ["Ga", 0.0, 0.5, 0.2285], ["Ga", 0.1667, 0.8333, 0.2285], ["Ga", 0.0, 0.0, 0.2285], ["Ga", 0.1667, 0.3333, 0.2285], ["Ga", 0.3333, 0.6667, 0.2285], ["Ga", 0.3333, 0.1667, 0.2285], ["Ga", 0.5, 0.5, 0.2285], ["Ga", 0.6667, 0.8333, 0.2285], ["Ga", 0.5, 0.0, 0.2285], ["Ga", 0.6667, 0.3333, 0.2285], ["Ga", 0.8333, 0.6667, 0.2285], ["Ga", 0.8333, 0.1667, 0.2285], ["N", 0.1667, 0.6667, 0.2425], ["N", 0.3333, 1.0, 0.2425], ["N", 0.1667, 0.1667, 0.2425], ["N", 0.3333, 0.5, 0.2425], ["N", 0.5, 0.8333, 0.2425], ["N", 0.5, 0.3333, 0.2425], ["N", 0.6667, 0.6667, 0.2425], ["N", 0.8333, 1.0, 0.2425], ["N", 0.6667, 0.1667, 0.2425], ["N", 0.8333, 0.5, 0.2425], ["N", 0.0, 0.8333, 0.2425], ["N", 1.0, 0.3333, 0.2425], ["H", 0.3333, 1.0, 0.265], ["H", 0.1667, 0.1667, 0.265], ["H", 0.3333, 0.5, 0.265], ["H", 0.5, 0.8333, 0.265], ["H", 0.6667, 0.6667, 0.265], ["H", 0.6667, 0.1667, 0.265], ["H", 0.8333, 0.5, 0.265], ["H", 0.0, 0.8333, 0.265], ["H", 1.0, 0.3333, 0.265], ["O", 0.9749, 0.4734, 0.9588], ["Sm", 0.8525, 0.8719, 0.6831], ["O", 0.6451, 0.3491, 0.9596], ["O", 0.8394, 0.6611, 0.96], ["O", 0.8916, 0.2645, 0.8357], ["O", 0.9877, 0.6422, 0.8493], ["O", 0.2736, 0.6131, 0.9591], ["Sm", 0.0291, 0.3179, 0.7939], ["Al", 0.0135, 0.7814, 0.7417], ["O", 0.4802, 0.5041, 0.6557], ["Sm", 0.3307, 0.3107, 0.9307], ["Sm", 0.6859, 0.6129, 0.7483], ["Sm", 0.8429, 0.5887, 0.8105], ["O", 0.6376, 0.8094, 0.9593], ["O", 0.86, 0.7325, 0.7156], ["O", 0.2544, 0.1454, 0.7671], ["O", 0.3238, 0.8029, 0.7191], ["O", 0.4294, 0.1413, 0.7033], ["O", 0.9964, 0.5112, 0.7847], ["O", 0.4246, 0.8305, 0.9083], ["O", 0.5453, 0.7531, 0.8521], ["Sm", 0.8393, 0.4123, 0.7489], ["O", 0.1822, 0.8389, 0.7686], ["Sm", 0.5666, 0.7558, 0.8022], ["O", 0.5725, 0.0427, 0.9601], ["O", 0.1195, 0.2386, 0.8272], ["O", 0.3746, 0.5445, 0.7061], ["Sm", 0.4512, 0.6711, 0.9317], ["Sm", 0.6523, 0.1672, 0.6847], ["O", 0.9417, 0.0646, 0.7155], ["Sm", 0.4856, 0.3526, 0.6877], ["O", 0.8222, 0.2307, 0.7705], ["Sm", 0.2105, 0.0431, 0.6788], ["O", 0.485, 0.4983, 0.9573], ["O", 0.701, 0.6637, 0.8251], ["O", 0.6451, 0.7841, 0.7542], ["O", 0.4926, 0.3655, 0.8968], ["Sm", 0.7998, 0.9892, 0.939], ["Sm", 0.1018, 0.0574, 0.8076], ["Sm", 0.4524, 0.5053, 0.8673], ["Sm", 0.4676, 0.1986, 0.8655], ["O", 0.3479, 0.2114, 0.6531], ["O", 0.6599, 0.3534, 0.659], ["O", 0.6901, 0.3483, 0.84], ["O", 0.1742, 0.4349, 0.7549], ["O", 0.8969, 0.7272, 0.7722], ["O", 0.674, 0.9751, 0.7998], ["Sm", 0.3558, 0.9203, 0.8072], ["Sm", 0.4592, 0.3096, 0.7897], ["O", 0.1188, 0.9588, 0.7245], ["O", 0.8217, 0.4804, 0.9089], ["Sm", 0.9958, 0.6559, 0.9356], ["O", 0.1834, 0.3083, 0.963], ["O", 0.0244, 0.0261, 0.6568], ["O", 0.8577, 0.3299, 0.7064], ["Sm", 0.3995, 0.9893, 0.9317], ["Sm", 0.5718, 0.9438, 0.8749], ["Al", 0.3067, 0.4244, 0.7363], ["Sm", 0.6895, 0.1806, 0.8108], ["O", 0.3339, 0.6658, 0.6577], ["O", 0.8416, 0.6955, 0.656], ["O", 0.423, 0.3385, 0.8354], ["O", 0.2417, 0.9988, 0.8302], ["Sm", 0.877, 0.4214, 0.8663], ["O", 0.5106, 0.0399, 0.8411], ["O", 0.7832, 0.9841, 0.8889], ["Sm", 0.3463, 0.0169, 0.7423], ["O", 0.3175, 0.1337, 0.9566], ["O", 0.6622, 0.8281, 0.6609], ["O", 0.8679, 0.1898, 0.9587], ["O", 0.0059, 0.5243, 0.6586], ["O", 0.6379, 0.0142, 0.7171], ["Sm", 0.0985, 0.3953, 0.9349], ["O", 0.1735, 0.8538, 0.6572], ["O", 0.827, 0.1635, 0.6581], ["O", 0.4513, 0.4592, 0.7585], ["Sm", 0.1751, 0.6964, 0.683], ["O", 0.5847, 0.1363, 0.9004], ["Sm", 0.7724, 0.0169, 0.7537], ["O", 0.4845, 0.1116, 0.7812], ["Sm", 0.9953, 0.2537, 0.6887], ["O", 0.2771, 0.0204, 0.895], ["O", 0.3034, 0.4783, 0.9041], ["O", 0.9742, 0.9508, 0.8481], ["Sm", 0.8405, 0.5407, 0.6846], ["O", 0.6886, 0.436, 0.7783], ["Sm", 0.105, 0.8646, 0.8651], ["Sm", 0.5096, 0.826, 0.6934], ["O", 0.9422, 0.3113, 0.8984], ["O", 0.6708, 0.4464, 0.7166], ["Sm", 0.1105, 0.9946, 0.9309], ["O", 0.026, 0.6336, 0.7235], ["O", 0.3567, 0.7293, 0.7944], ["O", 0.9591, 0.9753, 0.9617], ["O", 0.5035, 0.978, 0.6598], ["Al", 0.1063, 0.1127, 0.7398], ["Sm", 0.9902, 0.1693, 0.8686], ["Sm", 0.7669, 0.7901, 0.8665], ["O", 0.971, 0.808, 0.904], ["Al", 0.3356, 0.5121, 0.6685], ["O", 0.2219, 0.2599, 0.7159], ["Sm", 0.1978, 0.6482, 0.7601], ["Sm", 0.7473, 0.268, 0.9336], ["O", 0.1746, 0.8444, 0.956], ["Sm", 0.6664, 0.525, 0.9303], ["O", 0.1122, 0.1722, 0.9079], ["O", 0.6183, 0.6519, 0.8998], ["O", 0.9997, 0.1091, 0.771], ["O", 0.1757, 0.3687, 0.6575]]}, "structure_after_r2scan": {"lattice_angstrom": [[9.567, 5.524, 0.0], [-9.567, 5.524, 0.0], [0.0, 0.0, 45.472]], "sites_fractional": [["Ga", 0.0011, 0.501, 0.6176], ["Ga", 0.1656, 0.8389, 0.6148], ["Ga", 0.0026, 0.0077, 0.6156], ["Ga", 0.1692, 0.3374, 0.6155], ["Ga", 0.3367, 0.6734, 0.6145], ["Ga", 0.3389, 0.1773, 0.6131], ["Ga", 0.5045, 0.5056, 0.6141], ["Ga", 0.6656, 0.8351, 0.6184], ["Ga", 0.4971, 0.9971, 0.6191], ["Ga", 0.6664, 0.3402, 0.6171], ["Ga", 0.8353, 0.6752, 0.6156], ["Ga", 0.8309, 0.1653, 0.6172], ["N", 0.1671, 0.6702, 0.603], ["N", 0.3358, 0.0046, 0.6027], ["N", 0.1682, 0.1728, 0.6012], ["N", 0.3345, 0.5051, 0.6017], ["N", 0.5025, 0.8373, 0.6024], ["N", 0.5063, 0.3418, 0.6006], ["N", 0.6686, 0.6731, 0.6018], ["N", 0.8318, 0.0006, 0.6028], ["N", 0.6638, 0.1691, 0.6044], ["N", 0.8363, 0.505, 0.6034], ["N", 0.0019, 0.8406, 0.6015], ["N", 0.9992, 0.3342, 0.6032], ["Ga", 0.1663, 0.6666, 0.5598], ["Ga", 0.3346, 0.0003, 0.5599], ["Ga", 0.1662, 0.1672, 0.559], ["Ga", 0.3334, 0.5004, 0.5592], ["Ga", 0.5014, 0.8346, 0.5599], ["Ga", 0.5017, 0.3348, 0.5587], ["Ga", 0.6672, 0.6684, 0.5596], ["Ga", 0.8326, 0.9996, 0.5602], ["Ga", 0.6658, 0.1667, 0.5609], ["Ga", 0.8336, 0.5004, 0.5603], ["Ga", 0.0, 0.8344, 0.5593], ["Ga", 0.9994, 0.3332, 0.5602], ["N", 0.0, 0.5, 0.5458], ["N", 0.1667, 0.8333, 0.5458], ["N", 0.0, 0.0, 0.5458], ["N", 0.1667, 0.3333, 0.5458], ["N", 0.3333, 0.6667, 0.5458], ["N", 0.3333, 0.1667, 0.5458], ["N", 0.5, 0.5, 0.5458], ["N", 0.6667, 0.8333, 0.5458], ["N", 0.5, 0.0, 0.5458], ["N", 0.6667, 0.3333, 0.5458], ["N", 0.8333, 0.6667, 0.5458], ["N", 0.8333, 0.1667, 0.5458], ["Ga", 0.0, 0.5, 0.5028], ["Ga", 0.1667, 0.8333, 0.5028], ["Ga", 0.0, 0.0, 0.5028], ["Ga", 0.1667, 0.3333, 0.5028], ["Ga", 0.3333, 0.6667, 0.5028], ["Ga", 0.3333, 0.1667, 0.5028], ["Ga", 0.5, 0.5, 0.5028], ["Ga", 0.6667, 0.8333, 0.5028], ["Ga", 0.5, 0.0, 0.5028], ["Ga", 0.6667, 0.3333, 0.5028], ["Ga", 0.8333, 0.6667, 0.5028], ["Ga", 0.8333, 0.1667, 0.5028], ["N", 0.1667, 0.6667, 0.4887], ["N", 0.3333, 1.0, 0.4887], ["N", 0.1667, 0.1667, 0.4887], ["N", 0.3333, 0.5, 0.4887], ["N", 0.5, 0.8333, 0.4887], ["N", 0.5, 0.3333, 0.4887], ["N", 0.6667, 0.6667, 0.4887], ["N", 0.8333, 1.0, 0.4887], ["N", 0.6667, 0.1667, 0.4887], ["N", 0.8333, 0.5, 0.4887], ["N", 0.0, 0.8333, 0.4887], ["N", 1.0, 0.3333, 0.4887], ["Ga", 0.1667, 0.6667, 0.4457], ["Ga", 0.3333, 1.0, 0.4457], ["Ga", 0.1667, 0.1667, 0.4457], ["Ga", 0.3333, 0.5, 0.4457], ["Ga", 0.5, 0.8333, 0.4457], ["Ga", 0.5, 0.3333, 0.4457], ["Ga", 0.6667, 0.6667, 0.4457], ["Ga", 0.8333, 1.0, 0.4457], ["Ga", 0.6667, 0.1667, 0.4457], ["Ga", 0.8333, 0.5, 0.4457], ["Ga", 0.0, 0.8333, 0.4457], ["Ga", 1.0, 0.3333, 0.4457], ["N", 0.0, 0.5, 0.4316], ["N", 0.1667, 0.8333, 0.4316], ["N", 0.0, 0.0, 0.4316], ["N", 0.1667, 0.3333, 0.4316], ["N", 0.3333, 0.6667, 0.4316], ["N", 0.3333, 0.1667, 0.4316], ["N", 0.5, 0.5, 0.4316], ["N", 0.6667, 0.8333, 0.4316], ["N", 0.5, 0.0, 0.4316], ["N", 0.6667, 0.3333, 0.4316], ["N", 0.8333, 0.6667, 0.4316], ["N", 0.8333, 0.1667, 0.4316], ["Ga", 0.0, 0.5, 0.3886], ["Ga", 0.1667, 0.8333, 0.3886], ["Ga", 0.0, 0.0, 0.3886], ["Ga", 0.1667, 0.3333, 0.3886], ["Ga", 0.3333, 0.6667, 0.3886], ["Ga", 0.3333, 0.1667, 0.3886], ["Ga", 0.5, 0.5, 0.3886], ["Ga", 0.6667, 0.8333, 0.3886], ["Ga", 0.5, 0.0, 0.3886], ["Ga", 0.6667, 0.3333, 0.3886], ["Ga", 0.8333, 0.6667, 0.3886], ["Ga", 0.8333, 0.1667, 0.3886], ["N", 0.1667, 0.6667, 0.3745], ["N", 0.3333, 1.0, 0.3745], ["N", 0.1667, 0.1667, 0.3745], ["N", 0.3333, 0.5, 0.3745], ["N", 0.5, 0.8333, 0.3745], ["N", 0.5, 0.3333, 0.3745], ["N", 0.6667, 0.6667, 0.3745], ["N", 0.8333, 1.0, 0.3745], ["N", 0.6667, 0.1667, 0.3745], ["N", 0.8333, 0.5, 0.3745], ["N", 0.0, 0.8333, 0.3745], ["N", 1.0, 0.3333, 0.3745], ["H", 0.3333, 1.0, 0.3521], ["H", 0.1667, 0.1667, 0.3521], ["H", 0.3333, 0.5, 0.3521], ["H", 0.5, 0.8333, 0.3521], ["H", 0.6667, 0.6667, 0.3521], ["H", 0.6667, 0.1667, 0.3521], ["H", 0.8333, 0.5, 0.3521], ["H", 0.0, 0.8333, 0.3521], ["H", 1.0, 0.3333, 0.3521], ["Ga", 0.9927, 0.4894, 0.0008], ["Ga", 0.171, 0.8349, 0.0006], ["Ga", 0.9869, 0.9932, 0.0034], ["Ga", 0.1719, 0.3233, 0.0031], ["Ga", 0.3147, 0.6516, 0.0002], ["Ga", 0.3304, 0.158, 0.0006], ["Ga", 0.4952, 0.4949, 0.9993], ["Ga", 0.6572, 0.8192, 0.0009], ["Ga", 0.5151, 0.999, 0.0008], ["Ga", 0.6602, 0.3345, 0.0002], ["Ga", 0.8404, 0.6655, 0.0013], ["Ga", 0.8376, 0.169, 0.0005], ["N", 0.1563, 0.6618, 0.0145], ["N", 0.3427, 0.9965, 0.014], ["N", 0.1621, 0.1521, 0.0161], ["N", 0.3332, 0.4973, 0.0151], ["N", 0.4897, 0.8203, 0.0138], ["N", 0.4921, 0.3286, 0.0144], ["N", 0.6677, 0.6584, 0.014], ["N", 0.8196, 0.9942, 0.0152], ["N", 0.6723, 0.1728, 0.0143], ["N", 0.83, 0.4946, 0.0151], ["N", 0.0035, 0.8338, 0.015], ["N", 0.0056, 0.3304, 0.015], ["Ga", 0.1653, 0.6662, 0.0572], ["Ga", 0.3348, 0.9997, 0.0569], ["Ga", 0.1666, 0.1647, 0.0581], ["Ga", 0.3342, 0.5004, 0.0575], ["Ga", 0.4982, 0.8314, 0.0568], ["Ga", 0.499, 0.3331, 0.057], ["Ga", 0.6667, 0.6651, 0.0569], ["Ga", 0.8309, 0.9996, 0.0577], ["Ga", 0.6677, 0.1682, 0.0571], ["Ga", 0.8328, 0.4991, 0.0573], ["Ga", 0.0008, 0.8333, 0.0575], ["Ga", 0.0007, 0.3332, 0.0575], ["N", 0.0, 0.5, 0.0712], ["N", 0.1667, 0.8333, 0.0712], ["N", 0.0, 0.0, 0.0712], ["N", 0.1667, 0.3333, 0.0712], ["N", 0.3333, 0.6667, 0.0712], ["N", 0.3333, 0.1667, 0.0712], ["N", 0.5, 0.5, 0.0712], ["N", 0.6667, 0.8333, 0.0712], ["N", 0.5, 0.0, 0.0712], ["N", 0.6667, 0.3333, 0.0712], ["N", 0.8333, 0.6667, 0.0712], ["N", 0.8333, 0.1667, 0.0712], ["Ga", 0.0, 0.5, 0.1142], ["Ga", 0.1667, 0.8333, 0.1142], ["Ga", 0.0, 0.0, 0.1142], ["Ga", 0.1667, 0.3333, 0.1142], ["Ga", 0.3333, 0.6667, 0.1142], ["Ga", 0.3333, 0.1667, 0.1142], ["Ga", 0.5, 0.5, 0.1142], ["Ga", 0.6667, 0.8333, 0.1142], ["Ga", 0.5, 0.0, 0.1142], ["Ga", 0.6667, 0.3333, 0.1142], ["Ga", 0.8333, 0.6667, 0.1142], ["Ga", 0.8333, 0.1667, 0.1142], ["N", 0.1667, 0.6667, 0.1283], ["N", 0.3333, 1.0, 0.1283], ["N", 0.1667, 0.1667, 0.1283], ["N", 0.3333, 0.5, 0.1283], ["N", 0.5, 0.8333, 0.1283], ["N", 0.5, 0.3333, 0.1283], ["N", 0.6667, 0.6667, 0.1283], ["N", 0.8333, 1.0, 0.1283], ["N", 0.6667, 0.1667, 0.1283], ["N", 0.8333, 0.5, 0.1283], ["N", 0.0, 0.8333, 0.1283], ["N", 1.0, 0.3333, 0.1283], ["Ga", 0.1667, 0.6667, 0.1713], ["Ga", 0.3333, 1.0, 0.1713], ["Ga", 0.1667, 0.1667, 0.1713], ["Ga", 0.3333, 0.5, 0.1713], ["Ga", 0.5, 0.8333, 0.1713], ["Ga", 0.5, 0.3333, 0.1713], ["Ga", 0.6667, 0.6667, 0.1713], ["Ga", 0.8333, 1.0, 0.1713], ["Ga", 0.6667, 0.1667, 0.1713], ["Ga", 0.8333, 0.5, 0.1713], ["Ga", 0.0, 0.8333, 0.1713], ["Ga", 1.0, 0.3333, 0.1713], ["N", 0.0, 0.5, 0.1854], ["N", 0.1667, 0.8333, 0.1854], ["N", 0.0, 0.0, 0.1854], ["N", 0.1667, 0.3333, 0.1854], ["N", 0.3333, 0.6667, 0.1854], ["N", 0.3333, 0.1667, 0.1854], ["N", 0.5, 0.5, 0.1854], ["N", 0.6667, 0.8333, 0.1854], ["N", 0.5, 0.0, 0.1854], ["N", 0.6667, 0.3333, 0.1854], ["N", 0.8333, 0.6667, 0.1854], ["N", 0.8333, 0.1667, 0.1854], ["Ga", 0.0, 0.5, 0.2285], ["Ga", 0.1667, 0.8333, 0.2285], ["Ga", 0.0, 0.0, 0.2285], ["Ga", 0.1667, 0.3333, 0.2285], ["Ga", 0.3333, 0.6667, 0.2285], ["Ga", 0.3333, 0.1667, 0.2285], ["Ga", 0.5, 0.5, 0.2285], ["Ga", 0.6667, 0.8333, 0.2285], ["Ga", 0.5, 0.0, 0.2285], ["Ga", 0.6667, 0.3333, 0.2285], ["Ga", 0.8333, 0.6667, 0.2285], ["Ga", 0.8333, 0.1667, 0.2285], ["N", 0.1667, 0.6667, 0.2425], ["N", 0.3333, 1.0, 0.2425], ["N", 0.1667, 0.1667, 0.2425], ["N", 0.3333, 0.5, 0.2425], ["N", 0.5, 0.8333, 0.2425], ["N", 0.5, 0.3333, 0.2425], ["N", 0.6667, 0.6667, 0.2425], ["N", 0.8333, 1.0, 0.2425], ["N", 0.6667, 0.1667, 0.2425], ["N", 0.8333, 0.5, 0.2425], ["N", 0.0, 0.8333, 0.2425], ["N", 1.0, 0.3333, 0.2425], ["H", 0.3333, 1.0, 0.265], ["H", 0.1667, 0.1667, 0.265], ["H", 0.3333, 0.5, 0.265], ["H", 0.5, 0.8333, 0.265], ["H", 0.6667, 0.6667, 0.265], ["H", 0.6667, 0.1667, 0.265], ["H", 0.8333, 0.5, 0.265], ["H", 0.0, 0.8333, 0.265], ["H", 1.0, 0.3333, 0.265], ["O", 0.9641, 0.4566, 0.9606], ["Sm", 0.8453, 0.8701, 0.6841], ["O", 0.6422, 0.3514, 0.9601], ["O", 0.8769, 0.6695, 0.9617], ["O", 0.918, 0.266, 0.8358], ["O", 0.0045, 0.6642, 0.8509], ["O", 0.2508, 0.6004, 0.9611], ["Sm", 0.0514, 0.3098, 0.7932], ["Al", 0.0198, 0.7862, 0.7422], ["O", 0.4914, 0.5138, 0.6541], ["Sm", 0.3487, 0.298, 0.9288], ["Sm", 0.6887, 0.6197, 0.7454], ["Sm", 0.8566, 0.6004, 0.8105], ["O", 0.6352, 0.7867, 0.9608], ["O", 0.8742, 0.7291, 0.715], ["O", 0.2674, 0.1482, 0.7657], ["O", 0.3199, 0.7942, 0.7204], ["O", 0.4287, 0.1425, 0.7022], ["O", 0.9929, 0.5103, 0.7876], ["O", 0.3809, 0.8113, 0.9072], ["O", 0.4806, 0.7184, 0.8478], ["Sm", 0.8363, 0.4045, 0.7494], ["O", 0.1814, 0.8432, 0.7713], ["Sm", 0.5566, 0.721, 0.8038], ["O", 0.5811, 0.0156, 0.9617], ["O", 0.136, 0.2172, 0.8247], ["O", 0.3825, 0.5418, 0.7046], ["Sm", 0.4346, 0.6616, 0.9334], ["Sm", 0.6452, 0.1654, 0.683], ["O", 0.9595, 0.0744, 0.7148], ["Sm", 0.4773, 0.356, 0.6883], ["O", 0.8349, 0.2258, 0.7714], ["Sm", 0.207, 0.0398, 0.6781], ["O", 0.4844, 0.4946, 0.9583], ["O", 0.698, 0.6554, 0.8328], ["O", 0.6626, 0.7996, 0.7288], ["O", 0.5301, 0.3861, 0.8973], ["Sm", 0.7744, 0.9817, 0.9384], ["Sm", 0.1033, 0.0203, 0.8035], ["Sm", 0.4659, 0.5155, 0.8669], ["Sm", 0.4885, 0.2062, 0.8651], ["O", 0.3501, 0.2135, 0.6519], ["O", 0.6591, 0.3568, 0.658], ["O", 0.7091, 0.3482, 0.84], ["O", 0.1648, 0.4259, 0.7498], ["O", 0.9013, 0.7572, 0.7731], ["O", 0.6736, 0.9455, 0.7969], ["Sm", 0.3749, 0.9152, 0.8075], ["Sm", 0.4611, 0.3079, 0.7902], ["O", 0.1254, 0.9578, 0.7253], ["O", 0.8368, 0.4936, 0.9082], ["Sm", 0.0345, 0.6508, 0.9358], ["O", 0.1954, 0.2898, 0.965], ["O", 0.0209, 0.0333, 0.6558], ["O", 0.8565, 0.3266, 0.706], ["Sm", 0.4076, 0.9961, 0.9342], ["Sm", 0.565, 0.9102, 0.8762], ["Al", 0.3115, 0.4284, 0.7355], ["Sm", 0.7085, 0.1709, 0.8127], ["O", 0.3398, 0.6669, 0.6567], ["O", 0.8405, 0.6969, 0.6551], ["O", 0.4392, 0.3472, 0.8364], ["O", 0.2797, 0.0226, 0.8318], ["Sm", 0.9048, 0.4332, 0.8651], ["O", 0.5285, 0.03, 0.8432], ["O", 0.7941, 0.9714, 0.8862], ["Sm", 0.3772, 0.0131, 0.7408], ["O", 0.3259, 0.1289, 0.9605], ["O", 0.6596, 0.8327, 0.6588], ["O", 0.8711, 0.1878, 0.9598], ["O", 0.0092, 0.507, 0.6584], ["O", 0.6035, 0.0241, 0.7226], ["Sm", 0.0954, 0.3666, 0.9363], ["O", 0.1608, 0.8453, 0.6556], ["O", 0.8244, 0.1577, 0.6574], ["O", 0.4497, 0.4829, 0.7617], ["Sm", 0.1788, 0.6946, 0.6818], ["O", 0.5947, 0.1171, 0.902], ["Sm", 0.7781, 0.0175, 0.7506], ["O", 0.5057, 0.1161, 0.7829], ["Sm", 0.0036, 0.2622, 0.6869], ["O", 0.3016, 0.0673, 0.8994], ["O", 0.3061, 0.4671, 0.9053], ["O", 0.0043, 0.9486, 0.8499], ["Sm", 0.8438, 0.5387, 0.6838], ["O", 0.6928, 0.453, 0.7785], ["Sm", 0.1535, 0.8849, 0.8687], ["Sm", 0.5152, 0.818, 0.6962], ["O", 0.943, 0.3049, 0.8984], ["O", 0.6691, 0.4425, 0.7175], ["Sm", 0.1038, 0.993, 0.9375], ["O", 0.0251, 0.6297, 0.7256], ["O", 0.3609, 0.7169, 0.7917], ["O", 0.9343, 0.9678, 0.9642], ["O", 0.4892, 0.9716, 0.6591], ["Al", 0.1219, 0.1156, 0.739], ["Sm", 0.0049, 0.1597, 0.8675], ["Sm", 0.8161, 0.781, 0.8726], ["O", 0.9921, 0.8113, 0.9059], ["Al", 0.3452, 0.5169, 0.6665], ["O", 0.2425, 0.2643, 0.7159], ["Sm", 0.1918, 0.6414, 0.7597], ["Sm", 0.7586, 0.2804, 0.9325], ["O", 0.1863, 0.8478, 0.9593], ["Sm", 0.6861, 0.5528, 0.9333], ["O", 0.1086, 0.171, 0.9113], ["O", 0.6205, 0.6813, 0.9016], ["O", 0.0101, 0.1042, 0.7696], ["O", 0.1896, 0.3707, 0.6561]]}, "definitions": "The barrier for holes is the channel's valence edge less the insulator's, and that for electrons is the insulator's conduction edge less the channel's. By our own rule, the glass's valence edge passes over one filled level for every 20 anions, which in oxides usually puts it 0.2 to 0.7 eV under the highest, and with nitrogen can put it further. Its conduction edge passes over up to as many empty levels that are spread over fewer than ten atoms.", "run_times": ["r²SCAN and HSE06 on the channel's crystal in our DFT code (4 atoms): 11 s on 16 vCPUs (Intel Xeon).", "melt, quench and vibrations of the glass with PET-MAD, 6 runs (100 atoms): 1,375 to 1,920 s each on 4 vCPUs (AMD EPYC).", "r²SCAN relaxation of the glass in our DFT code, 6 runs (100 atoms): 152 to 867 s each on 16 vCPUs (AMD EPYC).", "levels of the glass in our DFT code, once with HSE06 and twice with dielectric-dependent PBE0, 6 runs (100 atoms): 236 to 836 s each on 16 vCPUs (AMD EPYC, Intel Xeon).", "melt and quench of the insulator on the channel with PET-MAD, 10 runs (277 atoms): 708 to 2,020 s each on 16 vCPUs (AMD EPYC, Intel Xeon).", "r²SCAN relaxation of the stack in our DFT code, 10 runs (367 atoms): 465 to 1,003 s each on 16 vCPUs (AMD EPYC, Intel Xeon)."]}